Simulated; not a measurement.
{"formula": "ScAsO3", "space_group": "C2/c", "property": "spin–orbit splittings at the band edges", "method": {"name": "r²SCAN with spin–orbit coupling", "program": "dft", "known_error": "In our tests on 11 semiconductors with no atom heavier than tellurium, r²SCAN's split-off energies were typically 5% under the measured ones (in Carrier and Wei, arXiv:cond-mat/0403409), while its gaps are usually too narrow, and its spin splittings have had only one test against measurement (Sakano et al., arXiv:1205.3005)."}, "notes": ["The bands, and so the gap, were made self-consistent with spin–orbit coupling, with no atom moved.", "The crystal has an inversion, which with time reversal keeps every level twofold, so no band's spins are split.", "Coordinates of k are in the reciprocal axes of the conventional cell.", "The remaining notes are on the crystal's structure and ground state.", "The gap in r²SCAN is typically 20 to 30% too narrow, by our tests."], "caution": "The crystal's structure or ground state is in some doubt; see the notes after the results.", "structure": {"cell": {"a": 9.754, "b": 5.909, "c": 9.91, "beta": 106.75}, "sites": [["Sc", "4c", 0.25, 0.25, 0], ["Sc", "4e", 0, 0.2393, 0.25], ["As", "8f", 0.1546, 0.3842, 0.656], ["O", "8f", 0.089, 0.334, 0.0922], ["O", "8f", 0.1563, 0.4682, 0.8297], ["O", "8f", 0.1682, 0.0322, 0.3554]], "relaxed_in": "r²SCAN", "starting_structure": "a guess, made by putting other elements into another crystal's structure, and relaxing or resizing it with learned potentials"}, "values": {"r²SCAN_gap_without_the_coupling_eV": 4.07, "r²SCAN_gap_with_the_coupling_eV": 4.07, "valence_top_at": "near k = (1, 0.17, 0)", "conduction_bottom_at": "zone-boundary point k = (1, 0, 0)", "valence_spin_splitting_meV": 0, "valence_spin_splitting_coefficient_α_eV_Å": 0, "conduction_spin_splitting_meV": 0, "conduction_spin_splitting_coefficient_α_eV_Å": 0}, "ground_state": {"method": "r²SCAN", "program": "dft", "energy_above_hull_meV_per_atom": 34, "magnetic_order": "none"}, "notes_on_the_results": {"notes": ["Without the coupling, neither edge is a threefold level that lies clear of the other bands, so no split-off energy is given.", "The remaining notes are on the crystal's structure and ground state.", "Another structure of this formula, one from Alexandria in space group R3m, lies 5 meV per atom below the crystal."]}, "run_times": {"this_property": ["r²SCAN+SOC single point with band energies (20 atoms, 32 k-points, with a search for the band edges over many further k-points): 17 s on 16 vCPUs (AMD EPYC)."]}}